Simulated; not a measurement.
{"formula": "CaBi2SnO6", "space_group": "R3", "property": "spin–orbit splittings at the band edges", "method": {"name": "r²SCAN with spin–orbit coupling", "program": "dft", "known_error": "In our tests on 11 semiconductors with no atom heavier than tellurium, r²SCAN's split-off energies were typically 5% under the measured ones (in Carrier and Wei, arXiv:cond-mat/0403409), while its gaps are usually too narrow, and its spin splittings have had only one test against measurement (Sakano et al., arXiv:1205.3005)."}, "notes": ["The bands, and so the gap, were made self-consistent with spin–orbit coupling, with no atom moved.", "Coordinates of k are in the reciprocal axes of the conventional cell.", "The remaining notes are on the crystal's structure and ground state.", "With spin–orbit coupling a gap in r²SCAN is usually too narrow, so it needn't be nearer the real one than the gap without."], "structure": {"cell": {"a": 5.89, "c": 14.804}, "sites": [["Ca", "3a", 0, 0, 0], ["Bi", "3a", 0, 0, 0.2175], ["Bi", "3a", 0, 0, 0.717], ["Sn", "3a", 0, 0, 0.5082], ["O", "9b", 0.0111, 0.4187, 0.7793], ["O", "9b", 0.033, 0.7551, 0.6069]], "relaxed_in": "r²SCAN", "starting_structure": "a calculated one from the Alexandria database"}, "values": {"r²SCAN_gap_without_the_coupling_eV": 3.5, "r²SCAN_gap_with_the_coupling_eV": 3.0, "valence_top_at": "near k = (0.23, −0.02, 1.31)", "conduction_bottom_at": "near k = (0.15, 0.37, 1.02)", "valence_spin_splitting_meV": 6, "conduction_spin_splitting_meV": 340, "conduction_spin_splitting_coefficient_α_eV_Å": 1.1}, "ground_state": {"method": "r²SCAN", "program": "dft", "energy_above_hull_meV_per_atom": 39, "magnetic_order": "none"}, "notes_on_the_results": {"notes": ["Without the coupling, the conduction edge at the zone-boundary point k = (0, 0.5, 1) has three levels within 1.33 eV. With it, the second pair of levels there lies 704 meV higher than the first, and the third 1.95 eV higher. The closest fit to one threefold level has a split-off energy of 1.34 eV, with the reverse of the coupling's sign in p orbitals. That doesn't count as a value, since levels so far apart may be unrelated, and fit by chance.", "Without the coupling, the valence edge isn't a threefold level that lies clear of the other bands, so it gets no split-off energy.", "Spins at the valence edge: the band's two branches lie 6.4 meV apart. The edge is a valley away from the k-points at which time reversal makes them meet, so it has no linear coefficient.", "Spins at the conduction edge: the band's two branches lie 340 meV apart. The edge lies 0.168 Å⁻¹ from the zone-boundary point k = (0, 0.5, 1), where time reversal makes them meet, and 105 meV lower than the band there. Near that point they part by 2αk, with a linear coefficient α of 1.13 eV Å roughly along [3 −2 0], 0.62 roughly along [3 3 1], and next to nothing at right angles to both. The spins mix Rashba's pattern with Dresselhaus's. Their component along any one axis makes up at most 75% of their squared length, with each direction of k weighted by its splitting squared. Rashba's pattern makes up 72% of the spins' squared length, with the same weights.", "The remaining notes are on the crystal's structure and ground state.", "Without spin–orbit coupling, a wide gap in r²SCAN of an oxide of Bi is typically within about 10% of the measured edge of absorption."]}, "run_times": {"this_property": ["r²SCAN+SOC single point with band energies (10 atoms, 4×4×4 k-mesh, with a search for the band edges over many further k-points): 25 s on 16 vCPUs (AMD EPYC)."]}}